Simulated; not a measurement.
{"formula": "SrMn3(AsO4)3", "space_group": "Imma", "property": "refractive index and optical absorption", "method": {"name": "r²SCAN+U by independent particles, moved to HSE06's gap, without excitons, local fields, phonons or spin–orbit coupling", "program": "dft", "known_error": "We have no test on magnets, and in our tests on 54 other crystals with direct gaps over 1.2 eV, it missed the refractive index measured below the gap by 3% on average."}, "notes": ["The onsets share the error of HSE06's gap. In our tests on 44 magnetic insulators of 3d metals, HSE06 missed the measured gap, mostly an edge of absorption, by 0.7 eV on average, and was usually too wide.", "The remaining notes are on the crystal's structure and ground state.", "In our tests on oxides of divalent Mn or Ni, the gap in r²SCAN with a U was mostly too narrow, by up to 1.8 eV.", "r²SCAN+U can choose the wrong magnetic order, or give one to a crystal that really has none."], "caution": "Some of these results are doubtful; see the notes after them.", "values": {"refractive_index_at_long_wavelengths": 1.92, "electronic_permittivity": 3.67, "refractive_index_at_589_nm": 2.3, "refractive_index_at_589_nm_by_polarisation": {"along a": 3.01, "along b": 2.0, "along c": 1.89}, "birefringence_at_long_wavelengths": 0.146, "birefringence_at_589_nm": 1.119, "abbe_number": null, "onset_of_direct_absorption_at_1_per_μm_eV": 1.7, "onset_above_band_gap_eV": 0.01, "onset_of_direct_absorption_at_10_per_μm_eV": 2.15, "direct_absorption_at_589_nm_per_μm": 7.9, "efficiency_of_an_ideal_solar_cell_0.5_μm_thick_by_direct_absorption_percent": 27.4}, "structure": {"cell": {"a": 10.529, "b": 14.228, "c": 6.817}, "sites": [["Sr", "4e", 0, 0.25, 0.4169], ["Mn", "4a", 0, 0, 0], ["Mn", "8g", 0.25, 0.6338, 0.25], ["As", "4e", 0, 0.25, 0.9313], ["As", "8g", 0.25, 0.0735, 0.25], ["O", "8h", 0, 0.1546, 0.0756], ["O", "8i", 0.1223, 0.25, 0.7681], ["O", "16j", 0.1348, 0.0098, 0.8054], ["O", "16j", 0.1983, 0.1375, 0.4392]], "relaxed_in": "r²SCAN+U (U = 1.7 eV on Mn)", "starting_structure": "a guess, made by putting other elements into another crystal's structure, and relaxing or resizing it with learned potentials"}, "ground_state": {"method": "r²SCAN+U", "program": "dft", "energy_above_hull_meV_per_atom": 0, "magnetic_order": "antiferromagnetic"}, "notes_on_the_results": {"notes": ["Every transition is moved up by 1.07 eV, which makes the least direct gap 1.70 eV, as in HSE06. That is also its band gap, to within 0.02 eV.", "The transition across r²SCAN+U's least direct gap is weak: its Kane energy 2|p|²/m is 0.13 eV, as a mean over polarisations (0.00 along a, 0.00 along b and 0.38 along c). No transition at that point up to 3.0 eV higher has a mean Kane energy of 1 eV.", "Some polarisation reaches 1 per μm at 1.70 eV, and at 1.95 eV all of them do, a spread of 0.25 eV. By axis, it is first reached at 1.90 eV along a, 1.95 eV along b and 1.70 eV along c.", "Up to 9 eV, the mean ε₂, smoothed by 0.1 eV, has peaks of 2.2 at 2.2 eV and 2.7 at 8.4 eV.", "Light of 589 nm lies above the direct gap, so the index there is the real part of a complex one, which we haven't tested and which can change fast with the wavelength. The mean index doesn't rise from 656 nm to 486, where it is 2.09 and 1.52, so it has no Abbe number.", "The mean indices, the absorption, its onsets and the efficiency are from n and k averaged over the three principal polarisations, whose permittivities are the eigenvalues of the complex tensor. The electronic permittivity is the mean of those eigenvalues in the static limit, and so needn't be the mean index squared. At 589 nm the three polarisations have indices of 1.89, 2.00 and 3.01, and coefficients 4πk/λ of 3.9, 2.4 and 17 per μm. Where the polarisations differ much, a real film or powder can be far from their mean, depending on its grains' size and orientation.", "Sunlight (AM1.5G) offers 22.7 mA/cm² above the band gap of 1.69 eV, of which a film 500 nm thick on a mirror, with no reflection at its front, absorbs 21.4. With only the radiative loss of a perfect absorber with that gap, a film's efficiency would be 27.4%. That is as uncertain as the absorption near the edge.", "The shift exceeds the gap that it corrects, so the strength of the absorption near the edge is uncertain. Where that absorption is strong, the index is uncertain too, even at long wavelengths. In a magnet one shift for all transitions is crude, and those within an ion's own shell, which colour many such crystals, are missing."]}, "run_times": {"this_property": ["HSE06 single point with band energies (76 atoms, 4 k-points, bands at 3 k-points, spin-polarised): 2.0 min on 32 vCPUs (Intel Xeon).", "r²SCAN+U single point with independent-particle optics (76 atoms, 48 k-points, 12-point k-mesh for the optics, 644 bands, k·p interpolation between the k-points, spin-polarised): 9.8 min on 16 vCPUs (Intel Xeon).", "r²SCAN+U single point with independent-particle optics (76 atoms, 48 k-points, 1 k-point for the optics, 175 empty bands, spin-polarised): 5.3 min on 16 vCPUs (Intel Xeon).", "Together these used 5.1 vCPU-hours."]}}